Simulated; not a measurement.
{"formula": "Am5V2O12", "space_group": "C2/m", "property": "magnetic ground state among collinear orders", "method": {"name": "r²SCAN+U (U = 1 eV on V)", "program": "dft", "known_error": "On oxides and halides with a U in our tests, it told rightly whether a magnet has a net moment or is an antiferromagnet in 158 of 184, missed measured ordered moments by 0.3 μB on average, and gave an order to 10 of 11 that really have none."}, "notes": ["The moments are spins alone, and a site's is that within a sphere whose radius is about 0.4 of its atom's shortest bond.", "A label such as Am1 counts that element's sites, in the structure's order.", "The values with spin–orbit coupling rest on a further run, with no atom moved and the spins started along c. All the others leave it out.", "The polarisation is averaged over about 0.1 eV.", "Nearly all the compounds of Am from which the hull is built are copies of like elements' compounds, so a missing competing phase is likelier than usual.", "A partly filled 5f shell has several states in r²SCAN, and a calculation can end in one that is up to 0.1 eV per atom above the lowest, with another gap and another ranking of the magnetic orders. In our tests against measurement, r²SCAN bound trivalent americium too weakly, by about 0.8 eV for each Am atom, and tetravalent by 0.4. So it can make americium divalent where it really isn't.", "The moments on americium are the spins alone, without the orbital moment. In trivalent americium, the usual kind, the orbital moment cancels the spin, so americium may really have no moment."], "caution": "Some of these results are doubtful; see the notes after them.", "structure": {"cell": {"a": 12.408, "b": 5.866, "c": 7.476, "beta": 107.4}, "sites": [["Am", "2a", 0, 0, 0], ["Am", "4i", 0.3136, 0, 0.1479], ["Am", "4i", 0.3127, 0, 0.6652], ["V", "4h", 0, 0.2326, 0.5], ["O", "4i", 0.0004, 0, 0.6796], ["O", "4i", 0.4993, 0, 0.6799], ["O", "8j", 0.1547, 0.2504, 0.0771], ["O", "8j", 0.1582, 0.2643, 0.579]], "relaxed_in": "r²SCAN+U (U = 1 eV on V)", "starting_structure": "a guess, made by putting other elements into another crystal's structure, with its cell estimated from like compounds, by learned potentials and a fit to DFT's volumes"}, "values": {"magnetic_order": "ferrimagnetic", "kind_of_order_is_decided_in_this_method": false, "net_moment_μB_per_formula_unit": 29.0, "magnetisation_T": 1.3, "site_moments_μB": {"Am1": 5.34, "Am2": 5.21, "Am3": 5.23, "V": [0.87, -0.69], "O3": -0.09, "O4": [-0.02, -0.08]}, "spin_polarisation_at_fermi_level_percent": 100, "whole_band_gap_of_the_insulating_spin_eV": 1.28, "with_spin_orbit": {"sizes_of_spin_moments_μB": {"Am": {"from": 5.01, "to": 5.13}, "V": {"from": 0.67, "to": 0.93}}, "net_spin_moment_μB_per_formula_unit": 28.18}, "without_it_on_the_same_k_points": {"sizes_of_spin_moments_μB": {"Am": {"from": 5.21, "to": 5.34}, "V": {"from": 0.69, "to": 0.87}}, "net_spin_moment_μB_per_formula_unit": 29.0}, "list_of_orders": [{"order": "parallel spins", "energy_meV_per_magnetic_atom": 0}, {"order": "the ground state's order (spins opposed in all of the V–V pairs at 2.75 Å, all at 3.11 Å, half of the Am3–V pairs at 3.33 Å, none of the Am1–Am2 pairs at 3.72 Å, none of the Am3–Am3 pairs at 3.84 Å, half of the Am3–V pairs at 3.95 Å, half of the Am1–V pairs at 3.97 Å and none of the Am2–Am3 pairs at 4.46 Å)", "energy_meV_per_magnetic_atom": 4.0}, {"order": "spins opposed in all of the V–V pairs at 2.75 Å, all at 3.11 Å, half of the Am3–V pairs at 3.33 Å, none of the Am1–Am2 pairs at 3.72 Å, all of the Am3–Am3 pairs at 3.84 Å, half of the Am3–V pairs at 3.95 Å, half of the Am1–V pairs at 3.97 Å and none of the Am2–Am3 pairs at 4.46 Å", "energy_meV_per_magnetic_atom": 9.0}, {"order": "Am opposed to V (spins opposed in none of the V–V pairs at 2.75 Å, none at 3.11 Å, all of the Am3–V pairs at 3.33 Å, none of the Am1–Am2 pairs at 3.72 Å, none of the Am3–Am3 pairs at 3.84 Å, all of the Am3–V pairs at 3.95 Å, all of the Am1–V pairs at 3.97 Å and none of the Am2–Am3 pairs at 4.46 Å)", "energy_meV_per_magnetic_atom": 16.5}, {"order": "spins opposed in none of the V–V pairs at 2.75 Å, all at 3.11 Å, half of the Am3–V pairs at 3.33 Å, none of the Am1–Am2 pairs at 3.72 Å, half of the Am3–Am3 pairs at 3.84 Å, none of the Am3–V pairs at 3.95 Å, none of the Am1–V pairs at 3.97 Å and all of the Am2–Am3 pairs at 4.46 Å", "energy_meV_per_magnetic_atom": 21}]}, "ground_state": {"method": "r²SCAN+U", "program": "dft", "energy_above_hull_meV_per_atom": 13}, "notes_on_the_results": {"notes": ["By their coarse meshes of k-points, the list's energies can be several meV off.", "The magnetic order is undecided, since the lowest states are too close to rank with confidence. One of them has a net moment of 31.0 μB per formula unit, and the values are for another. Spins are opposed in all of the V–V pairs at 2.73 Å and in all at 3.14 Å. The pairs that O bridges at over 140° are Am–O–Am at 4.43 Å (150°), all parallel.", "This is the lowest state found from 36 collinear starts. The list's distances and energies, per Am or V atom, are from rougher runs with fewer k-points, on the structure relaxed from parallel spins. With the two compared states relaxed and with the full k-points, this state lies 0.3 meV per Am or V atom below parallel spins. The list leaves out further states, from +13.3 up.", "The electrons with a U may settle in several states, and this is the lowest that a search found in this cell.", "It is a half-metal, with its gap in the minority spin. r²SCAN puts the filled 5f levels of americium too high and the empty ones too low, which can close a gap, and then makes its magnetic order and spin polarisation unreliable.", "The crystal comes out as a metal with its U, which suits insulators: a U favours moments, and an order of charges or orbitals that would open a gap can be missed.", "Spin–orbit coupling takes the ground state's density of states at the Fermi level from 0.46 to 0.59 per eV per atom."]}}